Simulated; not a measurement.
{"fragment": "CF3CO", "formula": "C2OF3", "face": "Ir(100)", "about": "Part of a network of reactions for the thermal atomic layer deposition of Ir on itself. The slab was cut from the crystal at rev-vdW-DF2's lattice (a = 3.859 Å), and is 7.7 Å thick, with its lowest 60% of atoms held. In rev-vdW-DF2 its surface energy is 22% above that of the lowest face that was tried, (111). In rev-vdW-DF2's tests of this slab with Cl, CO and an adatom, a finer k-mesh than the energies' moved an energy of adsorption by up to 0.009 eV (0.5%), a wider cell (where the site was the same) by 0.02 eV (0.9%), and more held layers by 0.06 eV (3.3%), where the percentages are of those energies' mean size. This face is as it was cut. A real clean Ir(100) takes on a denser, nearly hexagonal top layer, which many adsorbates undo, and which wasn't calculated.", "method": "Plane-wave PAW DFT. rev-vdW-DF2 made the structures and vibrations, from starts that learned potentials proposed, and r²SCAN+rVV10, optB88-vdW and RPBE are single points on those structures. optB88-vdW is close kin to rev-vdW-DF2, so their agreement shows little, and RPBE has no dispersion, so it binds large fragments too weakly. A star marks what is adsorbed. Each fragment is alone in its cell on a clean face, where a film that grows is crowded and rough. Energies are electronic, with no zero-point energy unless they say so. The slab is Ir80, with its lowest 48 atoms held, in a cell of 1.19 nm² by 25 Å, with a dipole correction. Its k-mesh is 2×2 shifted for structures and 3×3 shifted for energies, which are extrapolated from a Gaussian smearing of 0.2 eV. Each energy had a search for lower electronic states. rev-vdW-DF2's also tested for a magnet, and the other methods have spin only where it found one. Free molecules and solids were relaxed in rev-vdW-DF2 too, in cells and meshes of their own, and each method has one cutoff for them and the slab. Atoms count as bonded within 1.22 times the sum of their covalent radii plus 0.1 Å, and hollows of different stacking aren't told apart. Wavenumbers are with the slab held still, so by the reduced mass the stretch of a bond to one of its atoms is too low, by up to about half where that atom is much the lighter.", "search": "The learned potential PET-MAD relaxed 112 starts, which were made by docking it at random sites. It then tried 96 changes to the lowest. Another learned potential relaxed 144 more starts. DFT relaxed 4 of the proposed structures.", "known_errors": ["Against 9 binding energies of H, O and small molecules on Ru, Rh and Ir, derived from measurements, the mean absolute error was 0.33 eV (29% of the mean size) in rev-vdW-DF2, 0.49 (43%) in r²SCAN+rVV10, 0.33 (29%) in optB88-vdW and 0.29 (25%) in RPBE. In rev-vdW-DF2, all of them were too strong. RPBE's error is mostly that of NH₃ and two alkanes, which it binds too weakly or not at all. In rev-vdW-DF2, 7 differences between them of over 0.2 eV (0.61 on average) were 25% off, and 100% had the right sign. So rev-vdW-DF2 missed our pass mark (0.2 eV and 25%, with differences under 50% off and 85% right in sign). Trends between faces are barely tested. No measured case had a halogen, a precursor or a large ligand, or was on Mo or a compound.", "A random 75 early fragments were searched again, about three times as hard and from another seed. In rev-vdW-DF2 that found a state over 0.1 eV lower (3% of a mean formation energy) in 6 of them, by at most 0.8 eV. The larger ones among them had had about 50 to 65 starts on PET-MAD, where later ones have 112."], "formation_energy_eV": {"reaction": "H2O(g) + 2 CH4(g) + 3 HF(g) → CF3CO* + 6.5 H2(g)", "rev-vdW-DF2": 3.15, "r²SCAN+rVV10": 3.2, "optB88-vdW": 3.04, "RPBE": 4.68, "range": "1.64 eV, 47% of their mean size (0.16 eV without RPBE)", "signs": "agree"}, "in_rev-vdW-DF2": {"bonded": "O to 2 Ir; C to 2 Ir", "bonds_to_the_slab_Å": {"O1–Ir(s)": [2.14, 2.14], "C2–Ir(s)": [2.08, 2.08]}, "own_bonds_Å": {"O1–C2": 1.41, "C2–C3": 1.53, "C3–F4": 1.35, "C3–F5": 1.35, "C3–F6": 1.35}, "bader_charge_e": -0.74, "bader_charges_e": {"O1": -0.9, "C2": 0.27, "C3": 1.77, "F4": -0.64, "F5": -0.62, "F6": -0.62}, "work_function_eV": {"clean": 5.81, "with_it": 6.1}, "d_band_centre_of_the_bonded_atoms_when_clean_eV": -2.02, "largest_move_of_a_slab_atom_Å": 0.09, "wavenumbers_cm-1": "47 54 73 175 232 243 356 407 467 491 551 623 690 882 916 1074 1105 1175", "poses_and_their_eV_above_it_on_the_structures_mesh": [["O to 2 Ir; C to 2 Ir", 0.0], ["O to 1 Ir; C to 1 Ir", 0.24]], "structure_Å": "O1 0.00 0.00 1.52; C2 0.00 -1.41 1.47; C3 0.00 -1.94 2.90; F4 0.00 -3.29 2.94; F5 1.10 -1.50 3.57; F6 -1.09 -1.50 3.58; Ir(s) -1.43 0.59 0.05; Ir(s) 1.43 0.59 0.05; Ir(s) -1.35 -2.14 0.07; Ir(s) 1.35 -2.14 0.07"}, "run_times": ["a search for a fragment's poses with the learned potential PET-MAD (86 atoms): 446 s on 16 vCPUs (AMD EPYC).", "relaxations with a learned potential, and not DFT (86 atoms): 12 s on one shared H100.", "rev-vdW-DF2 relaxation of a slab, 5 runs (80 to 86 atoms): 58 to 311 s each on 16 vCPUs (AMD EPYC, Intel Xeon).", "rev-vdW-DF2 single point on a slab, with a search for lower electronic states, 3 runs (80 to 86 atoms): 29 to 641 s each on 16 vCPUs (AMD EPYC).", "r²SCAN+rVV10 single point on a slab, with a search for lower electronic states, 2 runs (80 to 86 atoms): 193 to 541 s each on 16 vCPUs (AMD EPYC, Intel Xeon).", "optB88-vdW single point on a slab, with a search for lower electronic states, 2 runs (80 to 86 atoms): 49 to 91 s each on 16 vCPUs (AMD EPYC).", "RPBE single point on a slab, with a search for lower electronic states, 2 runs (80 to 86 atoms): 56 to 64 s each on 16 vCPUs (AMD EPYC).", "rev-vdW-DF2 force constants of an adsorbate by finite differences in the DFT code (86 atoms): 784 s on 16 vCPUs (AMD EPYC)."]}